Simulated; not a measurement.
{"formula": "Ca5Zn2Sn", "space_group": "I4/mcm", "property": "electric field gradients and quadrupole couplings", "method": {"name": "r²SCAN", "program": "dft", "known_error": "In our tests on 74 crystals, none a known magnet or with a U, 83 quadrupole couplings lay typically 10% from the measured ones, but small ones can be far off, and in four salts with nearly degenerate d orbitals Fe's Mössbauer splittings were mostly 1.6 to 3 times too large."}, "notes": ["The gradients are for atoms at rest. Vzz is the tensor's principal value of largest size. A coupling is the size of eQVzz/h, for the isotope's tabulated quadrupole moment Q (Stone, IAEA, INDC(NDS)-0833, 2021). A site's number counts its element's sites in the structure's order.", "Spin–orbit coupling is left out, which can move the gradients at and beside Sn. In our tests it moved some heavy elements' by next to nothing, and Bi's in Bi₂Se₃ by over half.", "The gradients are those of the magnetic state, whose order, uneven filling of the orbitals or slight distortion can give a site a gradient or an asymmetry that the structure's symmetry forbids. Where it makes a site's atoms differ, the largest is given. An NQR line leaves out the hyperfine field of that order, which would split it."], "caution": "Some of these results are doubtful; see the notes after them.", "structure": {"cell": {"a": 7.957, "c": 15.106}, "sites": [["Ca", "4c", 0, 0, 0], ["Ca", "16l", 0.1773, 0.6773, 0.1428], ["Zn", "8h", 0.3902, 0.8902, 0], ["Sn", "4a", 0, 0, 0.25]], "relaxed_in": "r²SCAN", "starting_structure": "a calculated one from the Alexandria database"}, "values": {"sites": {"Ca1": {"Vzz_1e21_V_per_m2": 1.49, "asymmetry": 0.0, "isotope": "43Ca", "quadrupole_coupling_size_MHz": 1.47, "highest_NQR_line_MHz": 0.314}, "Ca2": {"Vzz_1e21_V_per_m2": 1.1, "asymmetry": 0.82, "isotope": "43Ca", "quadrupole_coupling_size_MHz": 1.08, "highest_NQR_line_MHz": 0.216}, "Zn": {"Vzz_1e21_V_per_m2": -2.02, "asymmetry": 0.05, "Vzz_axis": "at right angles to c (towards a neighbouring Zn)", "isotope": "67Zn", "quadrupole_coupling_size_MHz": 5.95, "highest_NQR_line_MHz": 1.78}, "Sn": {"Vzz_1e21_V_per_m2": 2.85, "asymmetry": 0.0}}}, "ground_state": {"method": "r²SCAN", "program": "dft", "energy_above_hull_meV_per_atom": 8, "magnetic_order": "ferromagnetic", "kind_of_order_is_decided_in_this_method": false}, "notes_on_the_results": {"notes": ["At Zn, a coarser mesh of k-points changes the gradient by 6%.", "Among the atoms of Zn, Vzz lies along 2 different directions.", "At Ca1, Ca2 and Sn, a coarser mesh of k-points may change the gradient by up to a quarter, or by 0.04 × 10²¹ V/m² where it is small.", "Where the asymmetry is near 1, Vzz's sign and axis say little.", "The remaining notes are on the crystal's structure and ground state.", "The magnetic order is undecided, since the lowest states are too close to rank with confidence. DFT often gives a metal weak moments that the real one lacks, so this one's may not be real."]}, "run_times": {"this_property": ["r²SCAN single point with electric field gradients, 2 runs (16 atoms, spin-polarised): 42 s (200 k-points) and 76 s (432 k-points) on 16 vCPUs (AMD EPYC)."]}}